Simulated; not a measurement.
{"material": "amorphous SiO₂/largely crystalline HfO₂ with an oxide layer of 50% Ge and 50% Li, at 3.6×10¹⁴ cations/cm²", "family": "thinner and thicker dipole layers between amorphous silica and largely crystalline hafnia", "design": {"dopant": "Li", "codopant": "Ge", "share": 50, "cations": 4}, "added_cations_1e14_per_cm2": {"Ge": 1.81, "Li": 1.81}, "method": "Learned potentials made this structure. NEP89 quenched the two films, and PET-MAD relaxed them, and then, with every mass set to 25 u, melted the middle of the stack at 5000 K, held it at 3200 K for 4.5 ps, cooled it to 1400 K in 9 ps and then to 100 K, and relaxed it. r²SCAN at 500 eV (PAW, Γ point, dipole correction) then relaxed it for up to 12 steps, towards 0.12 eV/Å. Atoms tagged 0 stayed where the potentials put them, and those tagged 2 moved as one body. The undoped stacks' and crystalline oxides' values were calculated beforehand in the DFT code, with the same PAW files. A threshold shift is the vacuum step of a blank, which is the same stack with a layer of HfO₂, less this stack's. The blank's layer has as many cations as this one. What HSE06 adds to the blank is taken from a blank with eight. No cell was tested for whether bonds still join the silica to the hafnia.", "check_against_measurements": "At this dose the method failed its check. With La, Al and Y, mean shifts from the blank were 0.165 V off, where predicting no shift gives 0.166, though the three came out in the measured order. From the stack with no layer, which wasn't the check's zero, they were 0.05 V off. The measured values were interpolated or scaled from other doses, and the other elements and quantities are unchecked at this one. No measured shift was compared for Ge. No measured shift was compared for Li.", "limits": "There is no silicon channel, gate metal or fixed charge, and the layer was put at the interface by hand. The potentials have no explicit long-range electrostatics. PET-MAD's energies favour large dipoles more than r²SCAN's do, so it probably exaggerates differences between layers. The slab's free faces can set its gap. The melt's height is fixed by an assumed volume for each oxide, which the added thickness mostly repeats.", "note": "This is one small glass. Its step scatters from glass to glass by 0.6 to 1.2 V, depending on the layer, so only the mean of many is a prediction. A state's shares are as the DFT code divides it among the atoms, and another division would give other shares.", "zero_of_the_shifts": "The blank only adds HfO₂ to HfO₂, which should shift nothing, yet its vacuum step lies 0.21 ± 0.05 V from that of the stack with no layer, for an unknown cause. So the zero of these shifts is unsure by about that much, and those from the blank were mostly more negative than the measured ones.", "threshold_shift_of_all_cells_V": {"mean": -0.476, "standard_error": 0.076, "cells": 126, "mean_from_the_stack_with_no_layer": -0.257}, "r2SCAN": {"vacuum_step_hafnia_less_silica_eV": -0.916, "slab_gap_eV": 4.137, "highest_filled_state_shares": {"O": 0.95, "Si": 0.0, "Hf": 0.05, "Li": 0.0, "Ge": 0.0}, "lowest_empty_state_shares": {"O": 0.42, "Si": 0.0, "Hf": 0.53, "Li": 0.0, "Ge": 0.05}, "threshold_shift_V": -0.481, "largest_force_left_eV_per_angstrom": 0.284, "dopants": {"Ge": {"effective_coordination_number": 4.33, "oxygen_bond_angstrom": 1.786, "share_of_its_oxygens_on_Si": 0.44, "share_of_its_oxygens_on_Hf": 0.56}, "Li": {"effective_coordination_number": 3.44, "oxygen_bond_angstrom": 2.015, "share_of_its_oxygens_on_Si": 0.38, "share_of_its_oxygens_on_Hf": 0.88}}, "Si_O_Si_bridges": 42, "oxygens_on_one_Si": 12, "O_O_bonds": 0}, "structure_from_the_learned_potentials": {"cell_angstrom": [10.5, 10.5, 27.0], "elements": "O Si Si Si O O O Si O O O Si Si O Si O Si Si Si O Si O O Si O O O Si Si O O O O O Si O O Si O O Si O O O O Si O O Si O O O O Si O Si O O O Si Si O O Si O O O O O O O O O O O O O O O Hf O O O Hf O O O Hf O O Hf O Hf O O O O Hf O O O Hf O O Hf O O Hf Hf Hf O O O Hf O Hf O O O O O Hf Hf Hf Hf O O O Hf Hf O O Hf O O O Hf Hf Hf O Hf O O O O O O Li Ge O Ge Li O", "tags": "001111000001101110010001101001100011101001111100110101001111100011011110122121111112121212212111211222211221211221212212121221111222122211212221111111111", "positions_angstrom": [[3.377, 3.662, 5.723], [4.443, 4.417, 6.707], [7.196, 6.635, 8.878], [10.127, 4.059, 13.487], [6.643, 7.861, 15.3], [1.755, 6.812, 11.911], [4.053, 10.207, 8.172], [3.452, 9.07, 7.169], [10.32, 10.194, 5.537], [0.429, 7.787, 6.82], [9.6, 4.135, 7.035], [3.866, 9.138, 12.224], [4.506, 0.121, 9.67], [0.727, 4.237, 5.08], [5.37, 3.244, 12.299], [3.4, 1.238, 9.978], [9.616, 8.489, 9.968], [1.226, 7.245, 8.169], [0.24, 4.218, 8.153], [3.378, 5.04, 13.044], [5.361, 7.169, 6.652], [0.87, 9.965, 7.992], [9.397, 2.346, 5.046], [4.409, 0.978, 14.224], [0.734, 1.36, 9.823], [4.699, 8.564, 6.265], [6.392, 2.014, 12.246], [9.644, 3.925, 5.448], [10.428, 0.563, 8.667], [9.383, 10.073, 9.484], [10.194, 3.182, 12.099], [4.219, 6.012, 6.584], [7.773, 5.666, 7.679], [6.551, 6.678, 5.66], [2.08, 1.993, 10.459], [4.706, 3.372, 10.834], [9.993, 3.756, 9.509], [0.819, 9.331, 6.492], [4.462, 2.596, 13.609], [2.749, 7.837, 8.007], [1.814, 3.294, 5.926], [8.367, 7.635, 9.382], [8.69, 3.559, 14.155], [2.048, 1.843, 12.074], [6.055, 4.674, 12.606], [3.246, 6.254, 11.973], [6.019, 4.172, 6.315], [0.948, 5.666, 8.265], [7.085, 0.986, 11.199], [6.03, 0.649, 9.967], [9.992, 1.498, 7.414], [9.254, 8.518, 14.172], [1.41, 1.772, 5.516], [3.732, 4.221, 9.827], [2.364, 9.515, 6.041], [7.235, 5.285, 6.17], [4.162, 7.567, 12.482], [2.258, 3.551, 10.081], [0.508, 7.868, 9.459], [9.174, 3.337, 10.849], [7.072, 5.601, 11.702], [4.112, 3.984, 8.232], [5.928, 7.349, 8.179], [10.37, 1.303, 5.832], [6.54, 5.947, 10.194], [8.27, 4.587, 11.302], [1.483, 3.366, 7.524], [7.532, 10.197, 12.084], [4.282, 9.388, 10.695], [8.36, 1.914, 10.635], [3.673, 5.722, 10.461], [8.346, 4.826, 5.053], [9.734, 5.112, 15.959], [3.379, 5.366, 20.136], [10.378, 0.115, 20.133], [10.314, 1.524, 16.024], [6.878, 7.893, 19.946], [2.775, 0.926, 14.522], [8.937, 3.907, 18.18], [2.86, 3.948, 14.639], [3.02, 9.522, 16.839], [7.081, 5.326, 16.383], [2.295, 9.524, 12.482], [10.379, 3.892, 21.522], [5.091, 0.844, 15.657], [8.627, 2.598, 21.893], [3.045, 5.37, 16.005], [1.628, 1.228, 20.416], [10.074, 5.653, 13.235], [5.128, 7.85, 21.902], [3.379, 3.89, 21.519], [4.91, 3.763, 18.132], [5.13, 1.227, 20.416], [1.132, 3.927, 17.911], [0.076, 0.255, 13.524], [8.595, 6.652, 18.257], [3.377, 2.639, 19.933], [6.921, 0.71, 17.05], [7.285, 2.838, 16.561], [1.632, 5.038, 21.953], [3.378, 0.112, 20.13], [8.628, 6.484, 20.433], [1.628, 2.598, 21.887], [5.527, 6.316, 18.238], [9.78, 10.245, 15.364], [8.629, 10.295, 21.95], [10.379, 5.368, 20.14], [6.893, 7.418, 17.268], [10.377, 9.147, 21.529], [0.298, 7.436, 13.079], [0.081, 9.085, 16.859], [5.128, 2.597, 21.888], [10.371, 2.643, 19.935], [7.38, 8.594, 13.676], [5.129, 5.037, 21.952], [10.356, 2.254, 17.823], [10.369, 7.894, 19.947], [8.626, 7.852, 21.908], [6.998, 9.336, 17.596], [6.877, 2.641, 19.934], [1.391, 7.78, 14.75], [8.628, 1.231, 20.419], [6.717, 4.319, 18.158], [5.131, 6.479, 20.43], [6.88, 3.89, 21.521], [8.669, 1.066, 18.249], [3.128, 2.82, 16.421], [9.793, 8.492, 11.569], [3.428, 0.923, 17.267], [3.378, 9.146, 21.525], [6.88, 5.366, 20.138], [1.63, 10.293, 21.947], [10.217, 5.443, 17.806], [5.127, 10.293, 21.948], [1.626, 7.851, 21.9], [8.63, 5.039, 21.954], [1.761, 8.066, 16.628], [3.106, 4.454, 17.747], [6.879, 9.145, 21.528], [1.536, 6.53, 18.081], [1.629, 6.48, 20.43], [6.879, 0.113, 20.133], [3.376, 7.891, 19.945], [1.622, 1.228, 18.272], [7.348, 6.96, 12.526], [7.855, 0.037, 15.315], [0.99, 3.669, 14.285], [9.86, 9.248, 18.603], [1.713, 0.545, 13.162], [5.161, 1.0, 18.225], [8.237, 4.139, 15.737], [9.435, 10.314, 12.001], [4.726, 10.206, 13.204]]}, "structure_after_r2SCAN": {"cell_angstrom": [10.5, 10.5, 27.0], "elements": "O Si Si Si O O O Si O O O Si Si O Si O Si Si Si O Si O O Si O O O Si Si O O O O O Si O O Si O O Si O O O O Si O O Si O O O O Si O Si O O O Si Si O O Si O O O O O O O O O O O O O O O Hf O O O Hf O O O Hf O O Hf O Hf O O O O Hf O O O Hf O O Hf O O Hf Hf Hf O O O Hf O Hf O O O O O Hf Hf Hf Hf O O O Hf Hf O O Hf O O O Hf Hf Hf O Hf O O O O O O Li Ge O Ge Li O", "tags": "001111000001101110010001101001100011101001111100110101001111100011011110122121111112121212212111211222211221211221212212121221111222122211212221111111111", "positions_angstrom": [[3.377, 3.662, 5.723], [4.443, 4.417, 6.707], [7.179, 6.62, 8.871], [10.07, 4.05, 13.392], [6.375, 8.032, 15.088], [1.682, 6.864, 11.805], [4.053, 10.207, 8.172], [3.452, 9.07, 7.169], [10.32, 10.194, 5.537], [0.429, 7.787, 6.82], [9.6, 4.135, 7.035], [3.876, 9.13, 12.078], [4.527, 0.128, 9.64], [0.727, 4.237, 5.08], [5.373, 3.258, 12.217], [3.402, 1.183, 10.08], [9.583, 8.482, 9.921], [1.226, 7.245, 8.169], [0.24, 4.218, 8.153], [3.334, 5.034, 12.838], [5.361, 7.169, 6.652], [0.87, 9.965, 7.992], [9.397, 2.346, 5.046], [4.37, 0.969, 14.033], [0.745, 1.348, 9.815], [4.699, 8.564, 6.265], [6.4, 2.03, 12.149], [9.644, 3.925, 5.448], [10.428, 0.563, 8.667], [9.373, 10.076, 9.464], [10.101, 3.088, 12.061], [4.219, 6.012, 6.584], [7.773, 5.666, 7.679], [6.551, 6.678, 5.66], [2.08, 1.996, 10.462], [4.735, 3.424, 10.753], [10.007, 3.757, 9.502], [0.819, 9.331, 6.492], [4.408, 2.579, 13.445], [2.749, 7.837, 8.007], [1.814, 3.294, 5.926], [8.339, 7.636, 9.344], [8.693, 3.556, 14.148], [1.97, 1.907, 12.076], [6.047, 4.672, 12.594], [3.166, 6.294, 11.844], [6.019, 4.172, 6.315], [0.948, 5.666, 8.265], [7.068, 1.022, 11.073], [6.026, 0.73, 9.835], [9.992, 1.498, 7.414], [9.114, 8.441, 14.098], [1.41, 1.772, 5.516], [3.715, 4.252, 9.794], [2.364, 9.515, 6.041], [7.235, 5.285, 6.17], [4.106, 7.564, 12.384], [2.267, 3.539, 10.057], [0.484, 7.871, 9.439], [9.135, 3.325, 10.793], [7.041, 5.595, 11.661], [4.112, 3.984, 8.232], [5.928, 7.349, 8.179], [10.37, 1.303, 5.832], [6.496, 5.915, 10.154], [8.214, 4.558, 11.232], [1.483, 3.366, 7.524], [7.505, 10.21, 11.906], [4.437, 9.328, 10.59], [8.341, 1.915, 10.492], [3.604, 5.777, 10.332], [8.346, 4.826, 5.053], [9.581, 5.557, 15.606], [3.219, 5.455, 19.772], [10.218, 0.204, 19.769], [10.292, 1.49, 15.682], [6.718, 7.982, 19.582], [2.753, 0.851, 14.386], [8.879, 3.949, 17.45], [2.816, 3.976, 14.44], [2.996, 9.592, 16.596], [6.927, 5.429, 16.117], [2.328, 9.599, 12.204], [10.219, 3.981, 21.158], [5.052, 0.857, 15.452], [8.467, 2.687, 21.529], [2.973, 5.446, 15.736], [1.468, 1.317, 20.052], [10.02, 5.602, 12.969], [4.968, 7.939, 21.538], [3.219, 3.979, 21.155], [4.71, 3.846, 17.898], [4.97, 1.316, 20.052], [0.985, 4.026, 17.544], [0.05, 0.086, 13.332], [8.45, 6.666, 17.954], [3.217, 2.728, 19.569], [6.845, 0.775, 16.733], [6.99, 2.905, 16.307], [1.472, 5.127, 21.589], [3.218, 0.201, 19.766], [8.469, 6.573, 20.069], [1.468, 2.687, 21.523], [5.318, 6.422, 17.911], [9.644, 10.209, 15.143], [8.469, 10.384, 21.586], [10.219, 5.457, 19.776], [6.758, 7.495, 16.98], [10.218, 9.236, 21.165], [0.183, 7.411, 12.978], [0.013, 9.122, 16.645], [4.969, 2.686, 21.524], [10.211, 2.732, 19.571], [7.277, 8.682, 13.501], [4.969, 5.126, 21.588], [10.298, 2.29, 17.434], [10.21, 7.984, 19.583], [8.466, 7.94, 21.544], [7.354, 9.384, 17.265], [6.717, 2.73, 19.57], [1.362, 7.884, 14.532], [8.468, 1.32, 20.055], [6.487, 4.352, 17.827], [4.971, 6.568, 20.066], [6.72, 3.979, 21.157], [8.568, 1.216, 17.894], [3.051, 2.888, 16.185], [9.718, 8.503, 11.515], [3.338, 0.996, 17.001], [3.219, 9.235, 21.161], [6.721, 5.455, 19.774], [1.47, 10.382, 21.583], [10.148, 5.625, 17.421], [4.968, 10.382, 21.584], [1.466, 7.94, 21.536], [8.47, 5.128, 21.59], [1.714, 8.175, 16.403], [2.936, 4.594, 17.5], [6.719, 9.234, 21.164], [1.49, 6.584, 17.776], [1.469, 6.57, 20.066], [6.72, 0.202, 19.769], [3.216, 7.98, 19.581], [1.517, 1.295, 17.938], [7.305, 6.978, 12.427], [7.724, 0.11, 14.935], [0.93, 3.73, 14.207], [9.334, 9.254, 18.146], [1.673, 0.498, 13.036], [5.092, 1.026, 17.92], [8.193, 4.257, 15.663], [9.417, 10.391, 11.753], [4.739, 10.192, 13.054]]}, "run_times": ["melt and quench of 2 cells with the learned potential PET-MAD, 64 runs (153 atoms): 1,897 to 5,195 s each on 4 vCPUs (AMD EPYC, Intel Xeon).", "r²SCAN relaxation, 127 runs (153 atoms): 91 to 842 s each on 16 vCPUs (AMD EPYC, Intel Xeon).", "HSE06 single point, 4 runs (153 atoms): 380 to 517 s each on 16 vCPUs (AMD EPYC)."]}